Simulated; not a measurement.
{"formula": "Au5Zn7", "space_group": "C2/m", "property": "optical response and colour of a metal", "method": {"name": "r²SCAN", "program": "dft", "known_error": "In our tests on 21 metals, its reflectance near 633 nm missed the measured one by 4 percentage points in the median, but by 19 to 28 in copper, TiN and AuAl₂, and in an earlier test by 38 in VN."}, "notes": ["The spectrum is that of independent particles, without local fields or spin–orbit coupling. The free electrons' damping isn't calculated, but taken as 0.1 eV. The transitions between bands are smeared by 0.1 eV, and their lifetimes, which would smooth peaks and dips, are left out.", "A reflectance is a flat surface's at normal incidence, and the colour is that of its mirror reflection in daylight. They and ε are means over polarisations. The film is free-standing and has that mean ε, and the sunlight is AM1.5G. The sphere is far smaller than the wavelength, and a value for a range is a mean over photon energy.", "r²SCAN puts the filled d bands of Au too high, so any transitions from them begin too low, in a true metal by some tenths of an eV.", "The lowest plasmon is taken as the first energy at which ε₁ rises through zero with an ε₂ under 2, or under 5 if that zero is sharp. The strongest peak of energy loss can lie far higher. Over 8 eV ε₁ often grazes zero, so the plasmon can be many eV wide, and another zero could have counted. Its energy hasn't been tested against measurement."], "structure": {"cell": {"a": 7.36, "b": 4.534, "c": 12.213, "beta": 103.14}, "sites": [["Au", "2a", 0, 0, 0], ["Au", "4i", 0.2579, 0, 0.8468], ["Au", "4i", 0.3193, 0, 0.4247], ["Zn", "2c", 0, 0, 0.5], ["Zn", "4i", 0.1144, 0, 0.2247], ["Zn", "4i", 0.3609, 0, 0.6527], ["Zn", "4i", 0.3754, 0, 0.0848]], "relaxed_in": "r²SCAN", "starting_structure": "a calculated one from the Alexandria database"}, "values": {"unscreened_plasma_energy_of_free_electrons_eV": 6.71, "least_unscreened_plasma_energy_over_polarisations_eV": 5.17, "polarisation_of_plasmon_and_onset": "in the direction in which the crystal conducts best", "lowest_plasmon_eV": 11.73, "interband_onset_eV": null, "reflectance_percent": {"450 nm": 68, "550 nm": 71, "633 nm": 78, "650 nm": 78}, "permittivity_at_633_nm": {"ε1": -19, "ε2": 17}, "interband_ε2": {"0.5 eV": 99, "0.75 eV": 80, "1 eV": 53, "1.25 eV": 32, "1.5 eV": 23, "2 eV": 15, "3 eV": 8.9, "5 eV": 3.8}, "plasmonic_quality_−ε1/ε2_at_633_nm": 1.2, "colour_CIELAB": {"L*": 88, "a*": 2, "b*": 3, "C*": 4}, "sunlight_absorbed_by_an_opaque_piece_percent": 22, "daylight_through_a_10_nm_film_percent": 23, "width_of_hyperbolic_range_eV": 0.0, "absorption_of_a_small_sphere_in_water_um2_per_um3": {"400 to 700 nm": 15, "700 to 1350 nm": 2.3}, "mean_interband_ε2_from_800_to_2500_nm": 54}, "ground_state": {"method": "r²SCAN", "program": "dft", "energy_above_hull_meV_per_atom": 43, "magnetic_order": "none"}, "notes_on_the_results": {"notes": ["The free electrons' plasma energy is 6.71 eV (7.9 along b, 6.7 at 12° from a and 5.2 at 25° from c). The plasmon is given for light polarised in the direction in which the crystal conducts best. That polarisation's ε₁ first rises through zero at 8.39 eV, but with an ε₂ of 2.5 that is too damped to count as a plasmon. With such a loss a zero counts only if its width is under a fifth of its energy, and this one's width is more than that energy. The lowest zero that is sharp, or has little loss, is the plasmon at 11.73 eV.", "For light polarised in the direction in which the crystal conducts best, the ε₂ of the transitions between bands is already over 1 at 0.3 eV, the lowest energy that is looked at, so no onset is given. A clear window, in which it stays under 1 just above the plasmon, is looked for only where the plasmon lies under 5 eV.", "At 633 nm, depending on the polarisation, the reflectance runs from 74 to 81%, a contrast of 6 points by the unrounded values.", "The absorption of a small sphere of it in water has no strong, clear peak between 0.5 and 5 eV, but rises to 131 μm² per μm³ by 5 eV. The sphere's plasmon needs ε₁ near −3.5 and a small ε₂."]}, "run_times": {"this_property": ["r²SCAN single point with independent-particle optics (12 atoms, 300 k-points, 152 bands, k·p interpolation between the k-points): 80 s on 16 vCPUs (AMD EPYC)."]}}